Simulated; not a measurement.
{"formula": "BaLaIn2", "space_group": "P4/mmm", "property": "electric field gradients and quadrupole couplings", "method": {"name": "r²SCAN", "program": "dft", "known_error": "In our tests on 74 crystals, 83 quadrupole couplings of various elements lay typically 10% from the measured ones, and within 25% four times in five, though small ones can be far off."}, "notes": ["The gradients are for atoms at rest. Vzz is the tensor's principal value of largest size. A coupling is the size of eQVzz/h, for the isotope's tabulated quadrupole moment Q (Stone, IAEA, INDC(NDS)-0833, 2021).", "Spin–orbit coupling is left out, which can move the gradients at and beside In. In our tests it moved some heavy elements' by next to nothing, and Bi's in Bi₂Se₃ by over half."], "caution": "Some of these results are doubtful; see the notes after them.", "values": {"sites": {"Ba": {"Vzz_1e21_V_per_m2": -4.03, "asymmetry": 0.0, "isotope": "137Ba", "quadrupole_coupling_size_MHz": 23.0, "highest_NQR_line_MHz": 11.5}, "La": {"Vzz_1e21_V_per_m2": 9.72, "asymmetry": 0.0, "isotope": "139La", "quadrupole_coupling_size_MHz": 48.4, "highest_NQR_line_MHz": 10.4}, "In": {"Vzz_1e21_V_per_m2": 2.25, "asymmetry": 0.0, "Vzz_axis": "along c (towards a neighbouring In)", "isotope": "115In", "quadrupole_coupling_size_MHz": 41.9, "highest_NQR_line_MHz": 6.99}}}, "structure": {"cell": {"a": 4.135, "c": 8.129}, "sites": [["Ba", "1a", 0, 0, 0], ["La", "1b", 0, 0, 0.5], ["In", "2h", 0.5, 0.5, 0.2847]], "relaxed_in": "r²SCAN", "starting_structure": "a calculated one from the Alexandria database"}, "ground_state": {"method": "r²SCAN", "program": "dft", "energy_above_hull_meV_per_atom": 36, "magnetic_order": "none"}, "notes_on_the_results": {"notes": ["By Löwdin's projections, In's p orbital along the axis of Vzz holds 0.68 electrons, and the two across it 0.72 each on average. These counts move charge from anions to cations, so they compare only between sites with like neighbours, and to about 0.03 electron. In our tests an imbalance of under 0.2 electron followed the gradient poorly.", "At Ba and La, a coarser mesh of k-points may change the gradient by up to a quarter, or by 0.04 × 10²¹ V/m² where it is small."]}, "run_times": {"this_property": ["r²SCAN single point with electric field gradients (4 atoms, 7,200 k-points): 20 s on 16 vCPUs (AMD EPYC).", "r²SCAN single point with electric field gradients (4 atoms, 2,744 k-points): 24 s on 4 vCPUs (AMD EPYC).", "r²SCAN single point (4 atoms, 1,536 k-points): 16 s on 4 vCPUs (AMD EPYC).", "Together these used 8.0 vCPU-minutes."]}}